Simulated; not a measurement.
{"formula": "KBrF2", "space_group": "R-3m", "property": "Bader charges", "method": {"name": "r²SCAN, with Bader's analysis of the density", "program": "our DFT code", "known_error": "In our tests on over 100 crystals, our DFT code's and VASP's mean charges of an element differed by 0.01 e in the median, and by about 0.3 e at most, in perchlorates, where our DFT code's match a calculation with all the electrons."}, "notes": ["A Bader charge is not an oxidation state: in a salt it's usually smaller, and in an alloy it also counts how the atoms share the space.", "Our own script averages the atoms' charges, and gives any maximum of the density on a bond between two like atoms of a non-metal or metalloid to those atoms.", "The remaining notes are on the crystal's structure and ground state.", "The gap of a halide in r²SCAN is typically 25 to 35% too narrow, by our tests."], "structure": {"cell": {"a": 4.322, "c": 17.709}, "sites": [["K", "3a", 0, 0, 0], ["Br", "3b", 0, 0, 0.5], ["F", "6c", 0, 0, 0.3882]], "relaxed_in": "r²SCAN", "starting_structure": "a calculated one from the Open Quantum Materials Database"}, "values": {"mean_charges_e": {"K": 0.91, "Br": 0.41, "F": -0.66}, "mean_basin_volumes_Å3": {"K": 20.8, "Br": 37.5, "F": 16.2}}, "ground_state": {"method": "r²SCAN", "program": "our DFT code", "energy_above_hull_meV_per_atom": 0, "magnetic_order": "none"}, "notes_on_the_results": {"notes": ["The basins leave out 5% of the cell, where the density is under 0.001 electrons per bohr³."]}, "run_times": {"this_property": ["Our DFT code, r²SCAN single point with Bader charges (4 atoms, 500 k-points): 8 s on 4 vCPUs (Intel Xeon)."]}}